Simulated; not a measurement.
{"formula": "Ca3LaPd2", "space_group": "Pmc2_1", "property": "plasma frequency and Fermi velocity", "method": {"name": "r²SCAN", "program": "The DFT code and BoltzTraP2 26.3.1", "known_error": "In our tests on 28 metals, its plasma frequencies missed the measured ones by 13% in the median and were mostly too high, most of all in the magnets Fe and FeSn, at 1.7 and 2.6 times the measured."}, "notes": ["BoltzTraP2 interpolated the bands from 762 irreducible k-points. The sums over the Fermi surface are at 300 K, without spin–orbit coupling. The plasma frequency is Drude's, unscreened. All electrons are taken to have one mean free path λ, which isn't calculated. Correlations that make electrons heavier are left out."], "structure": {"cell": {"a": 4.598, "b": 9.462, "c": 7.673}, "sites": [["Ca", "2a", 0, 0.0834, 0], ["Ca", "2a", 0, 0.3128, 0.3791], ["Ca", "2b", 0.5, 0.1715, 0.6655], ["La", "2b", 0.5, 0.4173, 0.0377], ["Pd", "2a", 0, 0.369, 0.7732], ["Pd", "2b", 0.5, 0.1475, 0.2579]], "relaxed_in": "r²SCAN", "starting_structure": "a calculated one from the Alexandria database"}, "values": {"plasma_frequency_eV": 1.99, "rms_fermi_velocity_1e5_m_per_s": 2.37, "resistivity_times_mean_free_path_1e-16_ohm_m2": 31.7, "lowest_plasma_frequency_eV": 1.84, "highest_plasma_frequency_eV": 2.09, "resistivity_times_mean_free_path_along_best_axis_1e-16_ohm_m2": 28.0, "resistivity_times_mean_free_path_along_worst_axis_1e-16_ohm_m2": 40.4}, "ground_state": {"method": "r²SCAN", "program": "dft", "energy_above_hull_meV_per_atom": 58, "magnetic_order": "none"}, "notes_on_the_results": {"notes": ["The plasma frequency is 2.09 eV along c, 2.02 along a and 1.84 along b, with a root mean square of 1.99. On their own k-mesh, these sums have 0.75 states per eV and atom at the Fermi level.", "The resistivity times λ is 28.0 × 10⁻¹⁶ Ω m² along c, 29.2 along a and 40.4 along b, with a harmonic mean of 31.7."]}, "run_times": {"this_property": ["r²SCAN single point with band energies, 7 runs (12 atoms, 144 k-points): from 10 s (bands at 54 k-points) to 80 s (bands at 762 k-points) on 16 vCPUs, summing to 4.8 min.", "BoltzTraP2, band interpolation and Boltzmann transport, 4 runs (12 atoms, 8 bands): from 3 s (54 irreducible k-points) to 7 s (762 irreducible k-points) on 4 vCPUs (AMD EPYC), summing to 17 s.", "Together these used 77 vCPU-minutes."]}}